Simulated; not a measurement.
{"formula": "Cs2ThCl6", "space_group": "P-3m1", "property": "lattice thermal conductivity", "of": {"temperature_K": 600}, "method": {"name": "the phonons' Boltzmann equation with three-phonon, four-phonon and isotope scattering, and wave-like tunnelling between branches, on forces from r²SCAN+rVV10", "program": "The DFT code, phono3py 4.13 and FourPhonon 1.3, with our own scripts for the force constants", "known_error": "In our tests near 300 K, some in PBEsol, crystals that were too anharmonic for this method or had imaginary modes came out at 0.3 to 4 times the measured value."}, "notes": ["Wavevectors q are in the reciprocal axes of the conventional cell.", "The vibrations are calculated without spin–orbit coupling, which can shift them with such heavy atoms.", "The remaining notes are on the crystal's structure and ground state.", "A real form can lie above another if it is made at high pressure or temperature. DFT can also misrank two forms, as r²SCAN puts rutile above anatase, and hcp Co above bcc.", "The gap of a halide in r²SCAN+rVV10 is typically 25 to 35% too narrow, by our tests."], "caution": "Some of these results are doubtful; see the notes after them.", "structure": {"cell": {"a": 7.541, "c": 5.972}, "sites": [["Cs", "2d", "1/3", "2/3", 0.2624], ["Th", "1a", 0, 0, 0], ["Cl", "6i", 0.1718, 0.8282, 0.754]], "relaxed_in": "r²SCAN+rVV10", "starting_structure": "a measured one from the Crystallography Open Database"}, "values": {"conductivity_W_per_m_K": null}, "ground_state": {"method": "r²SCAN+rVV10", "program": "dft", "energy_above_hull_meV_per_atom": 14, "magnetic_order": "none"}, "notes_on_the_results": {"notes": ["The conductivity isn't settled, since in displacements as large as thermal motion's at 600 K the cubic forces are 33.2% of the harmonic ones, and we trust force constants of the lattice at rest only up to 30%. The fitted force constants give no imaginary phonon.", "Its phonons' widths are on average 23.1% of their frequencies, counting none as over 100%, where we trust this perturbation theory only up to 8%. Without four-phonon scattering, whose calculated rates are unsure once they are so high, the mean width would be 10.5%. The solution itself came to 0.27 W/(m K), as a mean over directions. That and the figures below may be far off, and count as no values. In our tests, crystals that were too anharmonic mostly came out at 0.4 to 0.9 times their measured conductivities, but CuI at 4 times. The force constants were fitted to the forces in 100 randomly displaced supercells, with Born charges found by perturbation theory with r²SCAN.", "By direction, the solution came to 0.27 W/(m K) in the plane of a and b, and 0.26 along c.", "The heat capacity is 1.25 MJ/(m³ K). In displacements as large as classical thermal motion's, the cubic forces are 33% of the harmonic ones. The strongest bonds set that figure, which says little of a loosely held atom. Over all the modes, most of which carry little heat, the phonons' widths are on average 23.1% of their frequencies, and would be 10.5% without four-phonon scattering. Four-phonon collisions make 33% of the scattering of those that carry the heat.", "Half of the heat is carried by phonons below 26 cm⁻¹, and nine tenths below 244, in a spectrum that reaches 306 and whose widest gap runs from 131 to 242. Half is carried by free paths of over 2.6 nm, in modes that hold 1.2% of the heat capacity. Half is carried by phonons that are faster than 1.3 km/s, and half by those that live longer than 1.7 ps. These medians follow whichever modes still carry the heat, so more scattering can raise them.", "By frequency, in steps of 50 cm⁻¹ from zero, the shares of the heat are 74, 13, 3, 0, 1 and 9%. By branch, counted from the lowest at each wavevector, the first 6 carry 21, 25, 27, 1, 1 and 1%, and the other 21 together 25%.", "These are the 8 modes with the largest shares of the heat on this mesh of 1,053 wavevectors, each with its number of equivalent wavevectors, its frequency, speed and lifetime, and their joint share: branch 3 at q = (1/9, 0, 0), ×6, 16 cm⁻¹, 2.7 km/s, 6.6 ps, 6.0%; branch 3 at q = (0, 1/9, 1/13), ×6, 19 cm⁻¹, 2.6 km/s, 5.1 ps, 3.4%; branch 2 at q = (1/9, 0, 0), ×6, 9 cm⁻¹, 1.5 km/s, 12 ps, 3.3%; branch 3 at q = (1/9, 0, 1/13), ×6, 19 cm⁻¹, 2.6 km/s, 3.7 ps, 2.5%; branch 1 at q = (1/9, 0, 0), ×6, 8 cm⁻¹, 1.4 km/s, 9.0 ps, 2.3%; branch 3 at q = (1/9, 1/9, 1/13), ×12, 28 cm⁻¹, 2.4 km/s, 1.9 ps, 1.7%; branch 3 at q = (0, 0, 1/13), ×2, 11 cm⁻¹, 2.6 km/s, 8.1 ps, 1.7%; branch 1 at q = (1/9, 0, 1/13), ×6, 11 cm⁻¹, 1.5 km/s, 7.2 ps, 1.5%. The modes nearest Γ also stand for the longer waves that the mesh misses, so their shares, and those of the lowest frequencies, depend on the mesh. The four-phonon rates are sampled at random, so the lifetime and share of a mode that is scattered mostly that way can be far off.", "It would be 32% higher without four-phonon scattering, the same with one isotope of each element, and the same by relaxation times. Tunnelling between modes gives 53% of it, or 0.14 W/(m K), which is left out of the shares of the heat above. Our own correction for the longest sound waves, which phono3py's mesh samples poorly, gives 5% of the conductivity. In grains of 100 nm, whose walls scatter every phonon, it is 0.26 W/(m K), or 96% as much. That includes 0.14 W/(m K) of tunnelling, which was calculated again with the walls' scattering added to the modes' widths. Of the heat in those grains, tunnelling aside, half is carried below 28 cm⁻¹ and nine tenths below 249, and the lowest three branches carry 71%. With tunnelling, the conductivity within such a grain is 0.26 W/(m K) along a, 0.26 along b and 0.26 along c. Tunnelling isn't calculated again for the mean values without four-phonon scattering and with one isotope of each element, but is held at 0.14 W/(m K).", "By the fitted force constants, the lowest optical mode at Γ is 30 cm⁻¹, moving the atoms mostly perpendicular to c, with 100% of its kinetic energy on Cl; and the lowest mode of the waves that double the cell, at M, is 28 cm⁻¹, moving the atoms mostly perpendicular to c, with 40% of its kinetic energy on Th, 33% on Cs and 27% on Cl. Under 40 cm⁻¹ the fit can be off by tens of cm⁻¹, and can hide a weak instability. A mode can be low because its atoms are heavy, so these shares needn't show which atom is held most loosely.", "At 600 K its phonons are strongly damped. Heat then also shifts their frequencies, which is left out, and can change the value by a third or more.", "A separate calculation of its harmonic spectrum, by frozen waves, found no imaginary mode at its own wavevectors.", "The remaining notes are on the crystal's structure and ground state.", "The crystal lies 14 meV per atom above another structure of this formula, one from our own calculations in space group C2/c."]}, "run_times": {"this_property": ["Drawing of randomly displaced supercells: 1 s on 4 vCPUs (AMD EPYC).", "r²SCAN+rVV10 single point, 68 runs: from 9 s (27 atoms, 2 k-points) to 24 s (36 atoms, 4 k-points) on 4 vCPUs (AMD EPYC), summing to 20 min.", "r²SCAN+rVV10 single point, 36 runs: from 8 s (45 atoms, 4 k-points) to 15 s (45 atoms, 2×2×2 k-mesh) on 16 vCPUs (AMD EPYC), summing to 6.0 min.", "r²SCAN DFPT permittivity and Born charges with their ground state (9 atoms, 36 k-points, further k-points of its own for the field's response): 19 s on 4 vCPUs (AMD EPYC).", "phono3py and FourPhonon, phonon Boltzmann transport with three-phonon scattering and randomly sampled four-phonon processes, after a fit of force constants to given forces (9 atoms, 1,053 three-phonon q-points): 4.1 min on 16 vCPUs (AMD EPYC).", "Together these used 4.1 vCPU-hours."]}}